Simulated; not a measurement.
{"formula": "La2MgAlO6", "space_group": "R-3", "property": "band gap", "method": {"name": "HSE06, without phonons or spin–orbit coupling", "program": "dft", "known_error": "In our tests HSE06 and r²SCAN disagreed on which magnets are half-metals, as on Co₂MnSi and Co₂FeSi, and we have no test of one spin's gap against measurement."}, "notes": ["HSE06 exaggerates a metal's splitting of the spins, and can make a half-metal of one that really has no such gap, or no moments.", "The calculation keeps the crystal's symmetry, so it could miss a gap that needs orbitals or charges to order, or atoms to pair.", "The remaining notes are on the crystal's structure and ground state.", "r²SCAN can give a metal moments that are too large, or that the real one lacks, and can choose the wrong order."], "caution": "The crystal's structure or ground state is in some doubt; see the notes after the results.", "structure": {"cell": {"a": 5.522, "c": 13.168}, "sites": [["La", "6c", 0, 0, 0.2506], ["Mg", "3a", 0, 0, 0], ["Al", "3b", 0, 0, 0.5], ["O", "18f", 0.0137, 0.4467, 0.2476]], "relaxed_in": "r²SCAN", "starting_structure": "a calculated one from the Alexandria database"}, "values": {"band_gap_eV": 0.0, "gap_of_one_spin_eV": 6.34, "sizes_of_the_largest_moments_within_atomic_spheres_μB": {"O": 0.17}}, "ground_state": {"method": "r²SCAN", "program": "dft", "energy_above_hull_meV_per_atom": 89, "band_gap_eV": 0.0, "magnetic_order": "ferromagnetic"}, "notes_on_the_results": {"notes": ["It is a half-metal in HSE06: the majority spin has a gap of 6.34 eV, with the Fermi level about 0.5 eV above the gap's lower edge.", "In r²SCAN it is a half-metal too.", "The remaining notes are on the crystal's structure and ground state.", "The crystal's carriers and moments are those of holes in its anions' p bands. A functional without exact exchange spreads such holes too far, and so can a hybrid on the same symmetric structure. A real crystal would probably trap them, on single anions or in bonds between two, and not be a magnetic metal."]}, "run_times": {"this_property": ["HSE06 single point with band energies (10 atoms, 5×5×5 k-mesh, bands at 12 k-points, spin-polarised): 50 s on 16 vCPUs (AMD EPYC)."]}}